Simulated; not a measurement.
{"formula": "SrPd4Sn4", "space_group": "I4/m", "property": "Mössbauer parameters", "of": {"nucleus": "119Sn"}, "method": {"name": "r²SCAN", "program": "dft", "known_error": "In our tests its isomer shifts missed 27 measured ones by 0.12 mm/s on average, and its splittings were typically a quarter off, and too large for tin(II)."}, "notes": ["The parameters are for atoms at rest. Velocities are for the γ ray of 23.87 keV. The splitting has the sign of eQVzz, for the excited level's tabulated quadrupole moment Q of −132 mb (Stone, IAEA, INDC(NDS)-0833, 2021).", "The isomer shift is against CaSnO₃ or SnO₂, from the density at the nucleus by a straight line that is fitted to the measured shifts of 27 sites. How well it ranks similar crystals hasn't been tested.", "Spin–orbit coupling is left out, which can move the gradients at and beside Sn. In our tests it moved some heavy elements' by next to nothing, and Bi's in Bi₂Se₃ by over half."], "structure": {"cell": {"a": 9.128, "c": 5.128}, "sites": [["Sr", "2a", 0, 0, 0], ["Pd", "8h", 0.1757, 0.3221, 0], ["Sn", "8h", 0.1248, 0.6159, 0]], "relaxed_in": "r²SCAN", "starting_structure": "a calculated one from the Alexandria database"}, "values": {"sites": {"Sn": {"isomer_shift_mm_per_s": 1.8, "quadrupole_splitting_mm_per_s": 0.55, "Vzz_1e21_V_per_m2": -6.1, "asymmetry": 0.74, "Vzz_axis": "at right angles to c"}}}, "ground_state": {"method": "r²SCAN", "program": "dft", "energy_above_hull_meV_per_atom": 94, "magnetic_order": "none"}, "notes_on_the_results": {"notes": ["By Löwdin's projections, Sn's valence shell holds 1.39 s and 2.74 p electrons, of which the p orbital along the axis of Vzz holds 0.94 electrons, and the two across it 0.90 each on average. These counts move charge from anions to cations, so they compare only between sites with like neighbours, and to about 0.03 electron. In our tests an imbalance of under 0.2 electron followed the gradient poorly. In a few test crystals an s electron was worth about +3.6 mm/s of shift, and a p electron −0.4."]}, "run_times": {"this_property": ["r²SCAN single point with electric field gradients, 2 runs (9 atoms): 11 s (1,029 k-points) and 21 s (2,048 k-points) on 16 vCPUs (AMD EPYC).", "r²SCAN single point (9 atoms, 500 k-points): 28 s on 4 vCPUs (AMD EPYC).", "Together these used 10 vCPU-minutes."]}}